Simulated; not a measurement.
{"formula": "PdTe2", "space_group": "P-3m1", "property": "relaxed structure and ground state", "method": {"name": "HSEsol", "program": "dft", "in_general": "The crystal is relaxed with density functional theory in a plane-wave PAW code, using HSEsol, a hybrid of PBEsol with a quarter of exact exchange at short range, with spin. DFT starts from a learned potential's guess (PET-MAD or PET-OMat) where that lies near the starting structure, and from the starting structure too where the guess goes far. A few collinear magnetic orders are tried wherever a moment survives, and the relaxation keeps the starting symmetry unless such an order lowers it. All this is at 0 K, for perfectly ordered crystals, without zero-point energy, spin–orbit coupling, a Hubbard U or long-range dispersion forces. Here r²SCAN relaxes each crystal first and searches its magnetic orders. HSEsol then relaxes it again on a coarser k-mesh, and its energy is corrected to the usual mesh by the change that r²SCAN shows between the two. In HSE06, where we tested it, that leaves an error of about 2 meV per atom in an insulator, and up to 20 in a metal. Where both functionals give a crystal no moments and a gap of over 0.15 eV, and r²SCAN shows that the coarser mesh displaces its structure, that is corrected in the same way.", "caveats": ["HSEsol keeps HSE06's screening length, which HSE06's authors chose partly by its agreement with 13 solids' measured band gaps."]}, "notes": ["HSEsol began from r²SCAN's result, and ran on a coarser k-mesh. Its energy is corrected to the usual mesh by the change that r²SCAN shows between the two, which in a metal leaves it uncertain by 5 to 20 meV per atom."], "structure": {"cell": {"a": 4.028, "c": 5.022}, "sites": [["Pd", "1a", 0, 0, 0], ["Te", "2d", "1/3", "2/3", 0.2662]], "relaxed_in": "HSEsol", "starting_structure": "a measured one from the Crystallography Open Database", "before_relaxation": {"space_group": "P-3m1", "cell": {"a": 4.024, "c": 5.113}, "sites": [["Pd", "1a", 0, 0, 0], ["Te", "2d", "1/3", "2/3", 0.2663]]}}, "values": {"volume_Å3_per_atom": 23.52, "density_g_per_cm3": 8.51, "formation_energy_eV_per_atom": -0.424, "band_gap_eV": 0.0, "magnetic_order": "none"}, "measured": ["Measured at 113 K: a = 4.024 Å and c = 5.113 Å (Pell et al., Acta Crystallographica C, 1996; COD 2004955). The relaxed volume is 1.6% smaller. In the measured cell, the relaxed fractional coordinates put every atom within 0.01 Å of its measured place."], "notes_on_the_results": {"notes": ["Relaxed PdTe₂: space group P-3m1, 3 atoms in the primitive cell, 23.52 Å³ per atom, 8.51 g/cm³", "Neighbours: Pd has 6 Te at 2.68 Å [PdTe₆ octahedron, angles 83 to 97°]. Te has 3 Pd at 2.68 Å.", "The strongest bonds, judged by their lengths, form layers, and the shortest contact between those is Te–Te at 3.30 Å.", "Formation energy: −0.424 eV per atom, from fcc Pd (space group Fm-3m, ferromagnetic in the lowest state that our search found in HSEsol, unlike the real metal) and trigonal Te (space group P3_121).", "Magnetism: no moments. No lower state with moments came from a search in r²SCAN, or from a start with high spins in HSEsol. HSEsol wasn't started with opposed spins, with which it often opens a gap in a salt whose d levels are partly filled. So such a state may lie lower.", "r²SCAN had relaxed the crystal to 25.05 Å³ per atom.", "Band gap (HSEsol): none, so it is a metal."]}, "run_times": {"this_calculation": ["r²SCAN single point, 12 runs: from 4 s (3 atoms, 486 k-points, light settings) to 21 s (3 atoms, 3,757 k-points) on 4 vCPUs, summing to 2.0 min.", "r²SCAN relaxation (3 atoms, 486 k-points, 6 steps): 14 s on 4 vCPUs (Intel Xeon).", "r²SCAN relaxation (3 atoms, 3,328 k-points, 4 steps): 27 s on 16 vCPUs (Intel Xeon).", "r²SCAN+U single point, 11 runs: from 4 s (3 atoms, 525 k-points, spin-polarised, light settings) to 30 s (6 atoms, 288 k-points, spin-polarised, light settings) on 4 vCPUs, summing to 2.7 min.", "HSEsol single point, 4 runs (3 atoms, 288 k-points): from 29 s to 55 s (spin-polarised) on 16 vCPUs, summing to 2.6 min.", "PBEsol+U single point (3 atoms, 36 k-points, spin-polarised): 4 s on 4 vCPUs (Intel Xeon).", "HSEsol relaxation (3 atoms, 288 k-points, 8 steps): 6.6 min on 16 vCPUs (Intel Xeon).", "Together these used 2.9 vCPU-hours."]}}